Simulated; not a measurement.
{"formula": "Sc3RhO", "space_group": "I4/mcm", "property": "relaxed structure and formation energy", "method": {"name": "r²SCAN", "program": "dft", "known_error": "On compounds other than oxides and halides in our tests, it missed measured formation enthalpies by 0.06 eV per atom and volumes by 1.6% on average. Its competing phases and elements may have used any of our builds. Put on one zero, their energies agreed within 0.13 meV per atom in nine of ten, but about one magnetic run in fifty ended in another state."}, "notes": ["A learned potential took the relaxation's first steps, and DFT finished it. No distortion of lower symmetry was looked for, except any that an order of spins or orbitals brings, so the crystal may be unstable against one.", "The hull is built from a list of measured and predicted phases of these elements, in the same method. Most of those were relaxed by a learned potential and then loosely by DFT, which in a few left the potential's cell as it was.", "In our tests the cohesive energies of 22 transition metals missed by 0.4 eV per atom on average, and a compound carries its elements' errors in proportion.", "The states at the Fermi level are averaged over about 0.1 eV.", "A label such as Sc1 counts that element's sites, in the structure's order.", "The formation energy is relative to hcp Sc (ferromagnetic in r²SCAN, unlike the real metal; the moments lower that metal by about 40 meV per Sc atom), fcc Rh and O₂ molecules."], "caution": "Some of these results are doubtful; see the notes after them.", "structure": {"cell": {"a": 6.074, "c": 8.723}, "sites": [["Sc", "4a", 0, 0, 0.25], ["Sc", "8h", 0.1887, 0.6887, 0], ["Rh", "4b", 0, 0.5, 0.25], ["O", "4c", 0, 0, 0]], "relaxed_in": "r²SCAN", "before_relaxation": {"source": "a guess, made by putting other elements into another crystal's structure, and relaxing or resizing it with learned potentials", "space_group": "I4/mcm", "cell": {"a": 6.048, "c": 8.814}, "sites": [["Sc", "4a", 0, 0, 0.25], ["Sc", "8h", 0.1869, 0.6869, 0], ["Rh", "4b", 0, 0.5, 0.25], ["O", "4c", 0, 0, 0]]}}, "values": {"formation_energy_eV_per_atom": -1.705, "energy_above_hull_meV_per_atom": 26, "cohesive_energy_eV_per_atom": 5.78, "band_gap_eV": 0.0, "states_at_fermi_level_per_eV_per_atom": 0.74, "unenhanced_sommerfeld_coefficient_mJ_per_K2_per_mol_of_atoms": 1.73, "density_g_per_cm3": 5.24, "volume_Å3_per_atom": 16.09, "magnetic_order": "ferromagnetic", "kind_of_order_is_decided_in_this_method": true, "net_moment_μB_per_formula_unit": 0.98, "dimensions_of_bonding": 3, "is_polar": false, "nearest_neighbours_Å": {"Sc–O": 2.18, "Sc–Rh": 2.72}, "neighbours": {"Sc1": "2 O at 2.18 Å (180° apart), 4 Rh at 3.04 Å and 8 Sc at 3.11 Å", "Sc2": "2 O at 2.21 Å (152° apart), 4 Rh (2 at 2.72 and 2 at 3.45 Å) and 9 Sc (4 at 3.11, 4 at 3.13 and 1 at 3.24 Å)", "Rh": "12 Sc (4 at 2.72, 4 at 3.04 and 4 at 3.45 Å)", "O": "6 Sc (2 at 2.18 and 4 at 2.21 Å) [OSc₆ octahedron]"}, "lowest_mixture_of_other_formulas": [{"formula": "Sc11Rh4", "space_group": "Fm-3m", "share_of_atoms": 0.571, "formation_energy_eV_per_atom": -0.601, "structure_is_by_analogy": true}, {"formula": "Sc2O3", "space_group": "Ia-3", "share_of_atoms": 0.333, "formation_energy_eV_per_atom": -3.857, "structure_is_from": "the Materials Project"}, {"formula": "ScRh", "space_group": "Pm-3m", "share_of_atoms": 0.095, "formation_energy_eV_per_atom": -1.075, "structure_is_from": "the Materials Project"}], "energy_above_that_mixture_meV_per_atom": 26}, "notes_on_the_results": {"notes": ["Another structure of this formula, one from Alexandria in space group Cmcm, lies 2 meV per atom below the crystal, which counts as a tie, and has nearly the same volume.", "The relaxed crystal is itself among the listed phases, one built by analogy with a form of Sc₃AgO.", "DFT often gives a metal weak moments that the real one lacks, so this one's may not be real."]}, "run_times": {"relaxation_and_ground_state": ["The learned potential PET-MAD, first guess at the structure, which DFT may not use (10 atoms): 18 s on 4 vCPUs (AMD EPYC).", "r²SCAN single point, 9 runs: from 8 s (10 atoms, 200 k-points, light settings) to 49 s (20 atoms, 100 k-points, spin-polarised, light settings) on 4 vCPUs (AMD EPYC), summing to 2.9 min.", "r²SCAN single point, 2 runs (spin-polarised, light settings): 11 s (10 atoms, 200 k-points) and 22 s (20 atoms, 100 k-points) on 16 vCPUs (AMD EPYC).", "r²SCAN relaxation (10 atoms, 6×6×6 k-mesh, spin-polarised, 5 steps): 10 s on 16 vCPUs (Intel Xeon).", "r²SCAN single point with band energies (10 atoms, 8×8×8 k-mesh, bands at 145 k-points, spin-polarised): 16 s on 16 vCPUs (AMD EPYC).", "Together these used 29 vCPU-minutes."]}}